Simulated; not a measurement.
{"formula": "LiPbMnO4", "space_group": "Imma", "property": "band gap", "method": {"name": "HSE06, without phonons or spin–orbit coupling, but for the values that name the coupling", "program": "dft", "known_error": "In our tests on 44 magnetic insulators of 3d metals, HSE06 missed the measured gap, mostly an edge of absorption, by 0.7 eV on average, and was usually too wide."}, "notes": ["That is with the moments along c, and is only an estimate, since a magnet's band edges may be other states in the two methods.", "Coordinates of k are in the reciprocal axes of the conventional cell.", "The remaining notes are on the crystal's structure and ground state.", "r²SCAN+U can choose the wrong magnetic order, or give one to a crystal that really has none."], "values": {"band_gap_eV": 1.93, "gap_type": "indirect", "valence_top_at": "zone-boundary point k = (0.5, 0, 0.5)", "conduction_bottom_at": "Γ", "least_direct_gap_eV": 2.04, "least_direct_gap_at": "Γ", "band_gap_with_spin_orbit_eV": 1.95, "sizes_of_the_largest_moments_within_atomic_spheres_μB": {"Mn": 3.38}}, "structure": {"cell": {"a": 5.827, "b": 6.434, "c": 9.296}, "sites": [["Li", "4e", 0, 0.25, 0.6304], ["Pb", "4a", 0, 0, 0], ["Mn", "4c", 0.25, 0.25, 0.25], ["O", "8h", 0, 0.0469, 0.2396], ["O", "8i", 0.2454, 0.25, 0.0026]], "relaxed_in": "r²SCAN+U (U = 1.7 eV on Mn)", "starting_structure": "a calculated one from the Alexandria database"}, "ground_state": {"method": "r²SCAN+U", "program": "dft", "energy_above_hull_meV_per_atom": 125, "band_gap_eV": 0.9, "band_gap_with_spin_orbit_eV": 0.92, "magnetic_order": "antiferromagnetic"}, "notes_on_the_results": {"notes": ["The gap with spin–orbit coupling is HSE06's, plus the 0.02 eV that the coupling adds to the gap in r²SCAN+U on this structure."]}, "run_times": {"this_property": ["HSE06 single point with band energies (14 atoms, 48 k-points, bands at 2 k-points, spin-polarised): 35 s on 16 vCPUs (Intel Xeon)."]}}